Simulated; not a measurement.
{"formula": "CuIn4AlSe8", "space_group": "P-42m", "property": "relaxed structure and formation energy", "method": {"name": "r²SCAN+rVV10", "program": "dft", "known_error": "On compounds with a large volume per atom in our tests, it missed measured formation enthalpies by 0.06 eV per atom and volumes by 1.7% on average. Its competing phases and elements may have used one too. Put on one zero, their energies agreed within 0.13 meV per atom in nine of ten, but about one magnetic run in fifty ended in another state."}, "notes": ["A learned potential took the relaxation's first steps, and DFT finished it. No distortion of lower symmetry was looked for, except any that an order of spins or orbitals brings, so the crystal may be unstable against one.", "The hull is built from a list of measured and predicted phases of these elements, in the same method. Most of those were relaxed by a learned potential and then loosely by DFT, which in a few left the potential's cell as it was.", "In our tests the cohesive energies of 22 transition metals missed by 0.4 eV per atom on average, and a compound carries its elements' errors in proportion.", "A label such as Se1 counts that element's sites, in the structure's order.", "The formation energy is relative to fcc Cu, fcc In, fcc Al and trigonal Se.", "Our list of phases has no other structure of this formula, so none was compared.", "r²SCAN+rVV10 puts Cu's and Ag's filled d levels too high, so such a compound's gap is typically 0.6 to 1.1 eV too narrow, and can close."], "caution": "Some of these results are doubtful; see the notes after them.", "structure": {"cell": {"a": 5.789, "c": 11.211}, "sites": [["Cu", "1a", 0, 0, 0], ["In", "4m", 0, 0.5, 0.2447], ["Al", "1b", 0.5, 0.5, 0.5], ["Se", "4n", 0.2436, 0.2436, 0.3952], ["Se", "4n", 0.2562, 0.2562, 0.8927]], "relaxed_in": "r²SCAN+rVV10", "before_relaxation": {"source": "a calculated one, made by putting other elements into a structure from the Materials Project or the Crystallography Open Database and relaxing it with the learned potential PET-OMat", "space_group": "P-42m", "cell": {"a": 5.903, "c": 11.498}, "sites": [["Cu", "1a", 0, 0, 0], ["In", "4m", 0, 0.5, 0.2469], ["Al", "1b", 0.5, 0.5, 0.5], ["Se", "4n", 0.2469, 0.2469, 0.3957], ["Se", "4n", 0.2507, 0.2507, 0.8889]]}}, "values": {"formation_energy_eV_per_atom": -0.69, "energy_above_hull_meV_per_atom": 8, "cohesive_energy_eV_per_atom": 3.55, "band_gap_eV": 0.65, "gap_is_direct": true, "least_direct_gap_eV": 0.65, "density_g_per_cm3": 5.22, "volume_Å3_per_atom": 26.83, "magnetic_order": "none", "dimensions_of_bonding": 3, "is_polar": false, "nearest_neighbours_Å": {"Al–Se": 2.41, "Cu–Se": 2.42, "In–Se": 2.56}, "neighbours": {"Cu": "4 Se at 2.42 Å [CuSe₄ tetrahedron, angles 104 to 120°]", "In": "4 Se (2 at 2.56 and 2 at 2.65 Å) [InSe₄ tetrahedron, angles 101 to 113°]", "Al": "4 Se at 2.41 Å [AlSe₄ tetrahedron, angles 104 to 122°]", "Se1": "1 Al at 2.41 Å and 2 In at 2.65 Å", "Se2": "1 Cu at 2.42 Å and 2 In at 2.56 Å"}, "shortest_distances_of_other_pairs_Å": {"Cu–In": 3.99}, "lowest_mixture_of_other_formulas": [{"formula": "CuIn5Se8", "space_group": "C2", "share_of_atoms": 0.5, "formation_energy_eV_per_atom": -0.638, "structure_is_by_analogy": true}, {"formula": "InAlSe3", "space_group": "P6_1", "share_of_atoms": 0.357, "formation_energy_eV_per_atom": -0.847, "structure_is_from": "the Materials Project"}, {"formula": "CuInSe2", "space_group": "I-42d", "share_of_atoms": 0.143, "formation_energy_eV_per_atom": -0.537, "structure_is_from": "the Materials Project"}], "energy_above_that_mixture_meV_per_atom": 8}, "notes_on_the_results": {"notes": ["With a gap as narrow as this crystal's, r²SCAN+rVV10 can put the wrong valley lowest, as it does in Ge.", "Through its 4 Se, Cu shares corners with 8 In. Through its 4 Se, In shares corners with 2 Cu, 4 In (In–Se–In 101 to 106°) and 2 Al. Through its 4 Se, Al shares corners with 8 In.", "No moments survive from a start with parallel spins.", "The band gap is direct, at Γ. The valence bands are as high at A, to within 0.01 eV."]}, "run_times": {"relaxation_and_ground_state": ["The learned potential PET-MAD, first guess at the structure, which DFT may not use (14 atoms): 14 s on 4 vCPUs (Intel Xeon).", "r²SCAN+rVV10 single point, 3 runs (14 atoms): from 28 s (128 k-points) to 33 s (32 k-points, spin-polarised) on 4 vCPUs (AMD EPYC), summing to 90 s.", "r²SCAN+rVV10 relaxation (14 atoms, 75 k-points, 5 steps): 12 s on 16 vCPUs (AMD EPYC).", "r²SCAN+rVV10 single point with band energies, 2 runs (14 atoms, 64 k-points): 14 s (bands at 20 k-points) and 20 s (bands at 59 k-points) on 16 vCPUs (AMD EPYC).", "Together these used 19 vCPU-minutes."]}}